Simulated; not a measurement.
{"formula": "Ca2IrB10", "space_group": "Pbam", "property": "orbital make-up of the electronic states", "method": {"name": "r²SCAN, with Löwdin's projections of the states", "program": "our DFT code", "known_error": "In our tests on 61 crystals, our DFT code and VASP agreed within 0.05 eV on a centre and 1 point on a share nine times in ten, but another choice of orbitals often changes a share by 10 to 60% of itself, and typically moves a centre by 0.1 eV, or by 0.3 for an early metal's d and 0.7 for a metal's p."}, "notes": ["Our DFT code projects the states on free atoms' orbitals, made orthogonal by Löwdin's method, and our own script averages over energy, so counts and shares are approximate.", "A shell's centre is the mean energy of the middle 80% of its filled states, over all its element's atoms, and its marks are the means around their 10% and 90% points. Its count includes its share of the bonds, so a formally empty shell has one too.", "Energies are from the Fermi level, and states are counted down to −12 eV, or −17 for B 2p. A shell may have gaps between its marks, so its centre is a mean and needn't be a level. Weight in a distant band can pull a mark far out, and the centre too.", "Densities of states are of both spins, and are converged to about 5%, except beside narrow peaks and in dips. Those at the Fermi level are averaged over about 0.1 eV, so beside a steep edge they take in its tail.", "The rest of the states lies in shells that aren't named, such as most elements' outer s, or in no orbital, as between the atoms. Most metals' empty p shells aren't projected on, so their neighbours' counts and shares take in part of that weight.", "The empty d shell of Ca is projected on for the shares, and not for the counts.", "The d shell of Ca is wide enough to take in part of the neighbours' states, so its weight at the Fermi level can be too high.", "These states are calculated without spin–orbit coupling, which would split Ir 5d."], "values": {"filled_shells": {"Ir 5d": {"electrons_per_atom": 7.7, "centre_eV": -2.83, "lower_mark_eV": -6.2, "upper_mark_eV": -0.9}, "B 2p": {"electrons_per_atom": 2.6, "centre_eV": -4.12, "lower_mark_eV": -9.8, "upper_mark_eV": -0.8}}, "states_at_the_fermi_level_per_eV_per_atom": 0.17, "mean_states_per_eV_per_atom_in_ranges_from_the_fermi_level": {"−1.5 to 0 eV": 0.38, "−0.3 to 0 eV": 0.24, "0 to 0.3 eV": 0.11, "0 to 1.5 eV": 0.067}, "shares_at_the_fermi_level_percent": {"B 2p": 69, "Ir 5d": 17, "Ca 3d": 8, "the rest": 6}, "states_at_the_fermi_level_per_eV_per_atom_of_its_element": {"Ca 3d": 0.085, "Ir 5d": 0.36, "B 2p": 0.15}}, "structure": {"cell": {"a": 5.717, "b": 11.414, "c": 4.185}, "sites": [["Ca", "4g", 0.2081, 0.3654, 0], ["Ir", "2b", 0, 0, 0.5], ["B", "4h", 0.0511, 0.1921, 0.5], ["B", "4h", 0.1195, 0.543, 0.5], ["B", "4h", 0.1423, 0.6973, 0.5], ["B", "8i", 0.2165, 0.1181, 0.1991]], "relaxed_in": "r²SCAN", "starting_structure": "a calculated one from the Alexandria database"}, "ground_state": {"method": "r²SCAN", "program": "our DFT code", "energy_above_hull_meV_per_atom": 57, "magnetic_order": "none"}, "notes_on_the_results": {"notes": ["Within 1.5 eV of the Fermi level the density of states, per eV and atom and averaged over about 0.1 eV, is highest (0.53) at the lower end of that range. Within 1.5 eV of the Fermi level it is lowest (0.030) at +1.15 eV."]}, "run_times": {"this_property": ["Our DFT code, r²SCAN single point with density of states, 2 runs (26 atoms, 162 k-points, 1,152-point k-mesh for the density of states): 45 to 50 s each on 16 vCPUs (AMD EPYC).", "Of these, the runs added for the analysis of the shells (methods run: r²SCAN) used 12 vCPU-minutes.", "Of these, the runs added for the analysis of the Fermi level (methods run: r²SCAN) used 13 vCPU-minutes.", "A calculation may also rest on runs that weren't added for it."]}}